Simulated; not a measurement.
{"formula": "C7H4Cl5FOTi", "space_group": "P2_1/c", "property": "relaxed structure and formation energy", "method": {"name": "r²SCAN+rVV10", "program": "dft", "known_error": "On molecular and organic crystals with hydrogen in our tests, none with a Hubbard U, it put 14 formation energies 0.1 eV per atom below their measured enthalpies, and made volumes 5% too small, on average. Its competing phases and elements may have used any of our builds. Put on one zero, their energies agreed within 0.13 meV per atom in nine of ten, but about one magnetic run in fifty ended in another state."}, "notes": ["The hull is built from a list of measured and predicted phases of these elements, in the same method. Most of those were relaxed by a learned potential and then loosely by DFT, which in a few left the potential's cell as it was.", "In our tests the cohesive energies of 22 transition metals missed by 0.4 eV per atom on average, and a compound carries its elements' errors in proportion.", "The formation energy leaves out zero-point energy, which matters with so much hydrogen.", "The cohesive energy is relative to free atoms, and not to free molecules.", "An organic compound can lie far above the hull and still keep, since its bonds change only over high barriers.", "The groups are judged by their atoms' distances, and leave out bonds to metals.", "A label such as H1 counts that element's sites, in the structure's order.", "Our list of phases has no other structure of this formula, so none was compared.", "In a crystal of molecules, the gap in r²SCAN+rVV10 was typically 35 to 45% narrower than by G₀W₀ in our tests."], "values": {"formation_energy_eV_per_atom": -0.747, "energy_above_hull_meV_per_atom": 193, "cohesive_energy_eV_per_atom": 4.88, "band_gap_eV": 2.22, "gap_is_direct": false, "least_direct_gap_eV": 2.23, "density_g_per_cm3": 2.01, "volume_Å3_per_atom": 15.16, "magnetic_order": "none", "covalent_groups_of_non_metals_per_formula_unit": {"C7H4ClFO": 1}, "dimensions_of_bonding": 0, "is_polar": false, "nearest_neighbours_Å": {"H–C": 1.08, "C–O": 1.22, "C–F": 1.33, "C–C": 1.38, "C–Cl": 1.74, "Ti–O": 2.1, "Ti–Cl": 2.2}, "neighbours": {"Ti": "1 O at 2.10 Å and 5 Cl at 2.20 to 2.51 Å [TiOCl₅ octahedron, uneven bonds, angles 79 to 101°]", "H1, H2, H3 and H4": "1 C at 1.08 Å", "C1": "1 O at 1.22 Å, 1 C at 1.45 Å (O–C–C 123°) and 1 Cl at 1.74 Å", "C2": "3 C (1 at 1.40, 1 at 1.41 and 1 at 1.45 Å)", "C3, C5, C6 and C7": "1 H at 1.08 Å and 2 C at 1.38 to 1.41 Å (C–C–C 118 to 120°)", "C4": "1 F at 1.33 Å and 2 C at 1.39 Å", "O": "1 C at 1.22 Å and 1 Ti at 2.10 Å (C–O–Ti 153°)", "Cl1": "1 C at 1.74 Å", "Cl2, Cl3 and Cl5": "1 Ti at 2.20 to 2.24 Å", "Cl4": "2 Ti at 2.46 and 2.51 Å (101° apart)", "F": "1 C at 1.33 Å"}, "shortest_distances_of_other_pairs_Å": {"Ti–Ti": 3.83}, "lowest_mixture_of_other_formulas": [{"formula": "C", "share_of_atoms": 0.368}, {"formula": "TiCl3F", "space_group": "P4_2/mnm", "share_of_atoms": 0.263, "formation_energy_eV_per_atom": -2.351, "structure_is_from": "our own calculations"}, {"formula": "(H3O)Cl", "space_group": "R3m", "share_of_atoms": 0.263, "formation_energy_eV_per_atom": -0.969, "structure_is_from": "the Materials Project"}, {"formula": "HCl", "space_group": "Cmc2_1", "share_of_atoms": 0.105, "formation_energy_eV_per_atom": -0.632, "structure_is_from": "the Materials Project"}], "energy_above_that_mixture_meV_per_atom": 193}, "structure": {"cell": {"a": 6.968, "b": 18.408, "c": 9.361, "beta": 106.35}, "sites": [["Ti", "4e", 0.149, 0.0054, 0.2054], ["H", "4e", 0.268, 0.1826, 0.5943], ["H", "4e", 0.3282, 0.6721, 0.6628], ["H", "4e", 0.4388, 0.1097, 0.9568], ["H", "4e", 0.5065, 0.1215, 0.4792], ["C", "4e", 0.2133, 0.1698, 0.1049], ["C", "4e", 0.3402, 0.2096, 0.0338], ["C", "4e", 0.3564, 0.2144, 0.5389], ["C", "4e", 0.4021, 0.7225, 0.0959], ["C", "4e", 0.4172, 0.7023, 0.6053], ["C", "4e", 0.4544, 0.1683, 0.9613], ["C", "4e", 0.4882, 0.18, 0.4751], ["O", "4e", 0.2268, 0.1041, 0.1245], ["Cl", "4e", 0.036, 0.2182, 0.164], ["Cl", "4e", 0.0422, 0.6047, 0.7517], ["Cl", "4e", 0.0809, 0.0626, 0.3921], ["Cl", "4e", 0.1834, 0.536, 0.4583], ["Cl", "4e", 0.4776, 0.5145, 0.7984], ["F", "4e", 0.2765, 0.6895, 0.1595]], "relaxed_in": "r²SCAN+rVV10", "before_relaxation": {"source": "a measured one from the Crystallography Open Database", "space_group": "P2_1/c", "cell": {"a": 7.076, "b": 18.526, "c": 9.358, "beta": 105.33}, "sites": [["Ti", "4e", 0.1441, 0.0043, 0.2035], ["H", "4e", 0.2792, 0.1901, 0.5893], ["H", "4e", 0.3432, 0.6769, 0.6487], ["H", "4e", 0.4432, 0.1166, 0.9595], ["H", "4e", 0.4996, 0.1312, 0.4767], ["C", "4e", 0.2113, 0.1689, 0.1039], ["C", "4e", 0.339, 0.2093, 0.0342], ["C", "4e", 0.3511, 0.2153, 0.5387], ["C", "4e", 0.404, 0.7217, 0.0914], ["C", "4e", 0.4145, 0.7038, 0.6002], ["C", "4e", 0.4566, 0.1691, 0.9644], ["C", "4e", 0.4833, 0.1803, 0.4763], ["O", "4e", 0.2244, 0.1037, 0.1214], ["Cl", "4e", 0.0363, 0.2161, 0.1642], ["Cl", "4e", 0.0415, 0.6044, 0.7503], ["Cl", "4e", 0.0789, 0.0611, 0.3901], ["Cl", "4e", 0.1792, 0.5354, 0.4564], ["Cl", "4e", 0.4642, 0.5143, 0.7926], ["F", "4e", 0.2767, 0.6879, 0.1535]]}}, "measured": ["Measured at 123 K: a = 7.076 Å, b = 18.526 Å, c = 9.358 Å and β = 105.33° (Journal of Organic Chemistry, 2005; COD 4020242). The relaxed volume is 2.6% smaller. In the measured cell, the relaxed fractional coordinates put every atom but H within 0.10 Å of its measured place, and every H within 0.21 Å. A measured place of H is often rough, above all where it was found with X-rays, which hardly see H and put it too near the atom that it is bonded to."], "notes_on_the_results": {"notes": ["DFT reaches this structure both by itself and after a learned potential has taken the relaxation's first steps. No distortion of lower symmetry was looked for, except any that an order of spins or orbitals brings, so the crystal may be unstable against one.", "Through its 1 O and 5 Cl, Ti shares an edge with 1 Ti. That count leaves out C and F.", "The strongest bonds, judged by their lengths, form separate Ti₂H₈C₁₄O₂Cl₁₀F₂ groups, and the shortest contact between those is H–Cl at 2.67 Å. Between atoms other than H it is Cl–F at 3.13 Å.", "The formation energy is relative to ω-Ti (lower in r²SCAN+rVV10 than its usual form), H₂ molecules, graphite, O₂ molecules, Cl₂ molecules and F₂ molecules.", "No moments survive from a start with parallel spins.", "The band gap is indirect, from Γ to the zone-boundary point k = (0.5, 0, 0). The least direct gap lies at Γ. Here k is in the reciprocal axes of the conventional cell."]}, "run_times": {"relaxation_and_ground_state": ["The learned potential PET-MAD, first guess at the structure, which DFT may not use (76 atoms): 44 s on 4 vCPUs (AMD EPYC).", "r²SCAN+rVV10 single point, 2 runs (76 atoms, 10 k-points, spin-polarised): 43 to 44 s each on 16 vCPUs (Intel Xeon).", "r²SCAN+rVV10 relaxation, 5 runs (76 atoms): from 10 s (10 k-points, 2 steps) to 52 s (10 k-points, 10 steps) on 16 vCPUs, summing to 2.5 min.", "r²SCAN+rVV10 single point with band energies, 2 runs (76 atoms, 10 k-points): 23 s (bands at 43 k-points) and 43 s (bands at 21 k-points) on 16 vCPUs.", "Together these used 84 vCPU-minutes."]}}